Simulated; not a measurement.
{"material": "amorphous Sn₄₇Ge₃₀In₂₃ oxide", "family": "amorphous oxide semiconductors", "design": {"base": "Sn", "second": "Ge", "second_percent": 30, "third": "In", "third_percent": 23, "fourth": null, "fourth_percent": 0}, "nominal_atomic_percent": {"Ge": 10.4, "In": 7.97, "O": 65.34, "Sn": 16.29}, "method": "One cell of this glass, which learned potentials quenched from the melt and DFT then relaxed. One cell's values scatter about the glass's. Springs kept the hot anions from pairing. So fast a quench leaves more disorder than a real glass has, and the composition may really crystallise or unmix. VASP then calculated the cells in r²SCAN+rVV10 at one k-point, without spin. A cell counts as relaxed if no force is over 0.15 eV/Å. A learned potential proposes how the ions follow a strain or a field, and directions in which it slides are pinned. That can leave one cell's modulus a fifth too high. The moduli are Voigt's averages, an upper bound. Neighbours are counted within 1.32 times the cation's usual distance to its three nearest anions, and their means are over the cations. The mean bond length averages each kind of bond's median. The formation energy is from the elements' crystals and molecules, whose runs had their own cutoff and k-meshes, with no correction. The electrons' responses are plain r²SCAN's. The spectrum is of independent electrons on a finer mesh, with the empty bands raised by HSE06's shift. Tauc's line is fitted where α is 30,000 to 200,000 per cm, and no gap is given where it ends well below the cells' lowest transitions. The index is at 633 nm, from ε∞ in a finite field, with that spectrum's dispersion.", "check_against_measurements": {"summary": "Against measurements on dense films and bulk glasses of oxides and oxynitrides, this method's mean error, and its root-mean-square error in a change, were: density 1% low and 5% (45 cases); Young's modulus 18% low and 21% (29 cases); index 1% high and 3% (34 cases); dielectric constant κ 3% low and 37% (76 cases); Tauc gap 13% low and 23% (31 cases, and 1 with no value). Over amorphous materials of all sorts, they were 1% high and 2% for 50 bond lengths, and 1% high and 13% for 53 coordination numbers. No formation energy or thermal conductivity was compared.", "properties": {"density": {"bar": "met", "least_change_taken_as_resolved": "12%"}, "Young's modulus": {"bar": "missed, with an error in a change of 21% (23% among films), against a bar of 11% and 64% for predicting no change", "least_change_taken_as_resolved": "26%"}, "refractive index": {"bar": "missed, with an error in a change of 4.1% among films, against a bar of 3.5% and 19% for predicting no change", "least_change_taken_as_resolved": "7%"}, "dielectric constant κ": {"bar": "missed, with an error in a change of 37% (45% among films), against a bar of 15% and 90% for predicting no change", "least_change_taken_as_resolved": "57%"}, "mean bond length": {"bar": "missed, with an error in a change of 2.7% among films, against a bar of 2% and 22% for predicting no change", "least_change_taken_as_resolved": "4%"}, "mean coordination number": {"bar": "missed, with an error in a change of 13% (15% among films), against a bar of 10% and 69% for predicting no change", "least_change_taken_as_resolved": "17%"}}}, "atoms_in_the_cell": {"Ge": 10, "In": 8, "O": 64, "Sn": 16}, "density_g_per_cm3": 6.097, "youngs_modulus_gpa": 104.775, "mean_coordination": 5.471, "mean_bond_length_angstrom": 2.024, "formation_energy_ev_per_atom": -1.752, "bulk_modulus_gpa": 87.635, "shear_modulus_gpa": 40.275, "failures": [], "structure_from_the_learned_potential": {"cubic_cell_side_angstrom": 10.785, "positions_angstrom": {"Ge": [[4.844, 9.786, 1.824], [3.218, 0.218, 5.611], [1.976, 9.194, 3.332], [7.896, 4.758, 7.663], [5.755, 4.037, 9.821], [5.409, 6.871, 6.92], [1.156, 1.562, 3.743], [0.662, 8.862, 5.93], [10.701, 0.714, 7.588], [4.624, 4.346, 3.483]], "In": [[1.05, 0.634, 0.71], [7.356, 1.605, 8.166], [2.909, 4.178, 6.071], [1.104, 3.543, 8.834], [6.463, 10.239, 5.351], [1.094, 7.261, 0.741], [9.889, 3.528, 5.634], [8.428, 9.073, 7.999]], "O": [[8.554, 1.927, 9.819], [6.475, 9.214, 7.297], [7.771, 8.549, 4.766], [4.338, 0.649, 1.561], [3.847, 10.27, 9.633], [1.251, 5.368, 1.845], [7.616, 1.097, 4.452], [8.113, 3.144, 6.759], [5.044, 5.572, 9.985], [9.896, 8.234, 6.833], [2.5, 4.637, 10.1], [4.601, 7.715, 8.305], [8.763, 10.052, 2.331], [5.056, 7.636, 5.402], [6.702, 3.689, 0.483], [0.124, 3.572, 10.632], [7.327, 7.702, 9.363], [4.942, 2.392, 10.034], [2.888, 2.919, 7.814], [9.241, 9.344, 9.993], [4.834, 3.706, 5.221], [8.828, 3.261, 2.146], [7.177, 1.06, 1.463], [1.306, 2.428, 2.254], [2.352, 1.694, 5.003], [4.177, 5.57, 7.155], [2.564, 7.474, 10.028], [1.012, 7.014, 5.615], [10.269, 1.764, 4.24], [6.364, 3.703, 8.235], [1.472, 7.603, 2.846], [6.104, 1.312, 6.584], [8.379, 4.915, 9.339], [10.552, 6.85, 9.557], [1.353, 9.442, 0.287], [7.699, 7.126, 2.526], [5.918, 2.982, 3.182], [3.418, 8.945, 2.356], [5.59, 8.876, 0.527], [9.888, 1.121, 1.06], [9.967, 7.819, 1.354], [0.962, 4.178, 5.006], [9.856, 6.203, 3.705], [5.946, 9.386, 3.134], [0.942, 0.311, 8.987], [9.586, 5.213, 6.989], [3.286, 0.136, 7.329], [1.433, 0.031, 2.82], [2.291, 1.994, 10.513], [6.994, 6.11, 6.913], [0.018, 2.458, 7.368], [0.621, 10.646, 6.26], [3.952, 3.679, 1.86], [0.018, 9.134, 4.24], [2.416, 9.408, 5.069], [1.53, 8.353, 7.595], [1.652, 5.32, 7.764], [3.137, 5.207, 4.114], [8.999, 0.289, 7.561], [8.773, 5.475, 0.902], [8.058, 4.117, 4.548], [6.817, 10.763, 9.534], [4.634, 0.193, 4.685], [5.869, 5.608, 3.249]], "Sn": [[2.075, 9.32, 9.223], [5.681, 9.1, 9.336], [1.115, 5.874, 3.864], [3.376, 6.02, 8.966], [0.141, 6.621, 7.547], [5.513, 2.212, 1.368], [6.218, 7.541, 3.802], [6.612, 2.707, 5.168], [8.777, 1.262, 2.836], [3.504, 1.402, 8.944], [2.041, 3.757, 1.0], [8.831, 7.207, 10.588], [9.248, 8.311, 3.248], [8.373, 0.075, 0.144], [8.29, 5.151, 2.845], [8.91, 3.6, 0.097]]}}, "structure_relaxed_by_dft": {"cubic_cell_side_angstrom": 10.755, "positions_angstrom": {"Ge": [[4.833, 9.769, 1.823], [3.216, 0.223, 5.601], [1.964, 9.168, 3.325], [7.868, 4.755, 7.632], [5.748, 4.056, 9.805], [5.384, 6.862, 6.888], [1.156, 1.582, 3.753], [0.695, 8.832, 5.914], [10.652, 0.704, 7.557], [4.605, 4.336, 3.466]], "In": [[1.059, 0.638, 0.718], [7.315, 1.601, 8.154], [2.893, 4.155, 6.05], [1.11, 3.503, 8.801], [6.443, 10.211, 5.343], [1.106, 7.235, 0.745], [9.848, 3.519, 5.608], [8.399, 9.019, 7.948]], "O": [[8.527, 1.923, 9.796], [6.44, 9.192, 7.279], [7.757, 8.51, 4.772], [4.309, 0.658, 1.547], [3.842, 10.232, 9.619], [1.226, 5.339, 1.833], [7.597, 1.092, 4.46], [8.084, 3.124, 6.745], [5.02, 5.584, 9.986], [9.885, 8.213, 6.803], [2.506, 4.616, 10.06], [4.577, 7.699, 8.28], [8.736, 10.017, 2.337], [5.019, 7.628, 5.369], [6.696, 3.693, 0.496], [0.134, 3.553, 10.603], [7.298, 7.653, 9.337], [4.952, 2.393, 10.006], [2.901, 2.902, 7.784], [9.196, 9.316, 9.952], [4.818, 3.713, 5.211], [8.809, 3.247, 2.153], [7.146, 1.045, 1.466], [1.3, 2.438, 2.255], [2.358, 1.716, 5.011], [4.17, 5.546, 7.131], [2.559, 7.453, 10.002], [1.027, 6.978, 5.595], [10.232, 1.756, 4.24], [6.334, 3.724, 8.207], [1.485, 7.563, 2.837], [6.044, 1.312, 6.585], [8.372, 4.896, 9.309], [10.521, 6.844, 9.521], [1.352, 9.415, 0.305], [7.675, 7.113, 2.506], [5.901, 2.964, 3.177], [3.413, 8.92, 2.352], [5.591, 8.844, 0.537], [9.865, 1.113, 1.061], [9.951, 7.808, 1.351], [0.956, 4.137, 4.971], [9.82, 6.171, 3.699], [5.942, 9.378, 3.136], [0.901, 0.291, 8.968], [9.554, 5.207, 6.952], [3.278, 0.125, 7.323], [1.441, 0.049, 2.829], [2.298, 1.98, 10.465], [6.983, 6.118, 6.867], [0.013, 2.449, 7.336], [0.623, 10.619, 6.23], [3.94, 3.67, 1.844], [0.042, 9.1, 4.221], [2.429, 9.376, 5.066], [1.547, 8.322, 7.574], [1.648, 5.291, 7.736], [3.121, 5.201, 4.09], [8.947, 0.278, 7.529], [8.764, 5.462, 0.903], [8.011, 4.12, 4.545], [6.773, 10.744, 9.529], [4.631, 0.224, 4.659], [5.847, 5.601, 3.217]], "Sn": [[2.064, 9.299, 9.205], [5.666, 9.066, 9.319], [1.109, 5.844, 3.847], [3.364, 6.006, 8.933], [0.146, 6.595, 7.516], [5.499, 2.21, 1.363], [6.199, 7.528, 3.786], [6.576, 2.695, 5.165], [8.749, 1.249, 2.837], [3.536, 1.398, 8.914], [2.036, 3.747, 0.987], [8.812, 7.192, 10.565], [9.229, 8.283, 3.246], [8.349, 0.078, 0.141], [8.248, 5.135, 2.836], [8.899, 3.59, 0.102]]}}, "run_times": ["melt and quench on the learned potential PET-MAD-S 1.6 (with VASP's single points, to correct its pressure), 6 runs (98 to 101 atoms): 2,510 to 3,528 s each on 16 vCPUs (AMD EPYC, Intel Xeon).", "r²SCAN+rVV10 relaxation in VASP, 6 runs (98 to 101 atoms): 589 to 3,687 s each on 16 vCPUs (AMD EPYC, Intel Xeon).", "r²SCAN response to a field in VASP, 4 runs (98 to 101 atoms): 2,285 to 3,463 s each on 16 vCPUs (AMD EPYC).", "r²SCAN+rVV10 force constants in VASP, 4 runs (98 to 101 atoms): 1,171 to 2,639 s each on 16 vCPUs (AMD EPYC, Intel Xeon).", "r²SCAN+rVV10 elastic constants in VASP, 6 runs (98 to 101 atoms): 1,391 to 2,856 s each on 16 vCPUs (AMD EPYC, Intel Xeon).", "HSE06 levels in VASP, 4 runs (98 to 101 atoms): 187 to 343 s each on 16 vCPUs (AMD EPYC, Intel Xeon).", "r²SCAN optical spectrum in VASP, 4 runs (98 to 101 atoms): 1,109 to 1,822 s each on 16 vCPUs (AMD EPYC)."]}